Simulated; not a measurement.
{"formula": "Sc4Rh5Zn", "space_group": "P4/mmm", "property": "plasma frequency and Fermi velocity", "method": {"name": "r²SCAN", "program": "The DFT code and BoltzTraP2 26.3.1", "known_error": "In our tests on 28 metals, its plasma frequencies missed the measured ones by 13% in the median and were mostly too high, most of all in the magnets Fe and FeSn, at 1.7 and 2.6 times the measured."}, "notes": ["BoltzTraP2 interpolated the bands from 840 irreducible k-points. The sums over the Fermi surface are at 300 K, without spin–orbit coupling. The plasma frequency is Drude's, unscreened. All electrons are taken to have one mean free path λ, which isn't calculated. Correlations that make electrons heavier are left out."], "values": {"plasma_frequency_eV": 4.06, "rms_fermi_velocity_1e5_m_per_s": 6.25, "resistivity_times_mean_free_path_1e-16_ohm_m2": 20.3, "lowest_plasma_frequency_eV": 3.91, "highest_plasma_frequency_eV": 4.35, "resistivity_times_mean_free_path_along_best_axis_1e-16_ohm_m2": 18.1, "resistivity_times_mean_free_path_along_worst_axis_1e-16_ohm_m2": 21.6}, "structure": {"cell": {"a": 3.182, "c": 15.639}, "sites": [["Sc", "2g", 0, 0, 0.1038], ["Sc", "2g", 0, 0, 0.3117], ["Rh", "1c", 0.5, 0.5, 0], ["Rh", "2h", 0.5, 0.5, 0.2054], ["Rh", "2h", 0.5, 0.5, 0.4097], ["Zn", "1b", 0, 0, 0.5]], "relaxed_in": "r²SCAN", "starting_structure": "a calculated one from the Open Quantum Materials Database"}, "ground_state": {"method": "r²SCAN", "program": "dft", "energy_above_hull_meV_per_atom": 16, "magnetic_order": "none"}, "notes_on_the_results": {"notes": ["The plasma frequency is 3.91 eV in the ab plane and 4.35 along c, with a root mean square of 4.06. On their own k-mesh, these sums have 0.26 states per eV and atom at the Fermi level.", "The resistivity times λ is 21.6 × 10⁻¹⁶ Ω m² in the ab plane and 18.1 along c, with a harmonic mean of 20.3."]}, "run_times": {"this_property": ["r²SCAN single point with band energies (10 atoms, 288 k-points, bands at 63 k-points): 17 s on 4 vCPUs (AMD EPYC).", "r²SCAN single point with band energies, 6 runs (10 atoms, 288 k-points): from 10 s (bands at 144 k-points) to 23 s (bands at 840 k-points) on 16 vCPUs (AMD EPYC), summing to 1.8 min.", "BoltzTraP2, band interpolation and Boltzmann transport, 4 runs (10 atoms): from 13 s (11 bands, 144 irreducible k-points) to 21 s (11 bands, 330 irreducible k-points) on 4 vCPUs (AMD EPYC), summing to 65 s.", "Together these used 33 vCPU-minutes."]}}